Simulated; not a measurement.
{"formula": "DyRh2Si2", "space_group": "I4/mmm", "property": "relaxed structure and formation energy", "method": {"name": "r²SCAN", "program": "our DFT code", "known_error": "On compounds of trivalent lanthanides with 4f in the core in our tests, it missed measured volumes by 1.5% and five formation enthalpies by 0.1 eV per atom on average. Its competing phases and elements may have used one too. Put on one zero, their energies agreed within 0.13 meV per atom in nine of ten, but about one magnetic run in fifty ended in another state."}, "notes": ["A learned potential took the relaxation's first steps, and DFT finished it. No distortion of lower symmetry was looked for, except any that an order of spins or orbitals brings, so the crystal may be unstable against one.", "The hull is built from a list of measured and predicted phases of these elements, in the same method. Most of those were relaxed by a learned potential and then loosely by DFT, which in a few left the potential's cell as it was.", "The states at the Fermi level are averaged over about 0.1 eV.", "The formation energy is relative to hcp Dy (taken without spin, though weak 5d moments would lower it by about 20 meV per atom), fcc Rh and diamond Si.", "Our list of phases has no other structure of this formula, so none was compared.", "Dy is calculated as trivalent, with its 4f electrons held in the core, so their moment and levels are left out. Its PAW file is pslibrary's, regenerated with an added f projector that was set by agreement with VASP.", "Holding 4f in the core leaves false steps in formation energy from one lanthanide to the next. The energy above the hull mostly cancels these steps. A frozen 4f shell overstates the lanthanides' contraction. In our r²SCAN tests against measured cells, insulators' volumes were typically 2% too large with Pr or Nd and 1 to 2% too small with Dy to Tm, against 0.5% too large with Y, La or Lu."], "structure": {"cell": {"a": 4.034, "c": 9.937}, "sites": [["Dy", "2a", 0, 0, 0], ["Rh", "4d", 0, 0.5, 0.25], ["Si", "4e", 0, 0, 0.3778]], "relaxed_in": "r²SCAN", "before_relaxation": {"source": "a calculated one from the Materials Project", "space_group": "I4/mmm", "cell": {"a": 4.037, "c": 9.939}, "sites": [["Dy", "2a", 0, 0, 0], ["Rh", "4d", 0, 0.5, 0.25], ["Si", "4e", 0, 0, 0.378]]}}, "values": {"formation_energy_eV_per_atom": -1.203, "energy_above_hull_meV_per_atom": 0, "band_gap_eV": 0.0, "states_at_fermi_level_per_eV_per_atom": 0.43, "unenhanced_sommerfeld_coefficient_mJ_per_K2_per_mol_of_atoms": 1.01, "density_g_per_cm3": 8.72, "volume_Å3_per_atom": 16.17, "magnetic_order_without_4f_moments": "none", "dimensions_of_bonding": 3, "is_polar": false, "nearest_neighbours_Å": {"Rh–Si": 2.38, "Dy–Si": 3.1}, "neighbours": {"Dy": "8 Si at 3.10 Å and 8 Rh at 3.20 Å", "Rh": "4 Si at 2.38 Å, 4 Rh at 2.85 Å and 4 Dy at 3.20 Å", "Si": "4 Rh at 2.38 Å, 1 Si at 2.43 Å and 4 Dy at 3.10 Å"}, "lowest_mixture_of_other_formulas": [{"formula": "DyRh3Si2", "space_group": "Imma", "share_of_atoms": 0.436, "formation_energy_eV_per_atom": -1.142, "structure_is_by_analogy": true}, {"formula": "Dy2Rh3Si5", "space_group": "C2/c", "share_of_atoms": 0.364, "formation_energy_eV_per_atom": -1.036, "structure_is_from": "the Materials Project"}, {"formula": "Dy3Rh4Si4", "space_group": "Immm", "share_of_atoms": 0.2, "formation_energy_eV_per_atom": -1.139, "structure_is_by_analogy": true}], "energy_above_that_mixture_meV_per_atom": -100}, "measured": ["The measured magnetic order of its Dy atoms is antiferromagnetic, in a type I pattern, by neutron diffraction, on a powder, at low temperature (Melamud et al., Journal of Applied Physics, 1984). The calculation holds the 4f electrons of Dy in the core, and so leaves out their moments.", "The measured ordered moment of its Dy atoms is 9.9 ± 1 μB, below 52 K, by neutron diffraction, on a powder (Melamud et al., Journal of Applied Physics, 1984). The calculation holds the 4f electrons of Dy in the core, and so leaves out their moments.", "The measured Néel temperature of its Dy atoms is 55 K, by magnetic susceptibility, on a single crystal (quoted by Dawczak-Dębicki et al., arXiv:2402.04072, 2024). The calculation holds the 4f electrons of Dy in the core, and so leaves out their moments.", "The measured direction of the moments of its Dy atoms is canted by about 19° from c, below 18 K, by neutron diffraction, on a powder (Melamud et al., Journal of Applied Physics, 1984). The calculation holds the 4f electrons of Dy in the core, and so leaves out their moments.", "A real order can be non-collinear, or repeat over a longer distance than any of the few arrangements that are calculated.", "An ordered moment that is measured by neutrons includes the orbital part, and in an antiferromagnet is lowered by zero-point fluctuations of the spins, while a calculated one is the spin within a sphere."], "notes_on_the_results": {"notes": ["The relaxed crystal is itself among the listed phases, one from the Materials Project, and the Materials Project or the COD lists a sample in its space group.", "No lower state came from starting with parallel spins."]}, "run_times": {"relaxation_and_ground_state": ["The learned potential PET-OMat, first guess at the structure, which DFT may not use (5 atoms): 13 s on 4 vCPUs (AMD EPYC).", "Our DFT code, r²SCAN single point, 5 runs (5 atoms): from 6 s (400 k-points, light settings) to 8 s (1,125 k-points) on 4 vCPUs (AMD EPYC), summing to 36 s.", "Our DFT code, r²SCAN relaxation, 2 runs (5 atoms): 10 s (512 k-points, 5 steps) and 11 s (1,125 k-points, 4 steps) on 4 vCPUs (AMD EPYC).", "Our DFT code, r²SCAN single point with band energies (5 atoms, 576 k-points, bands at 284 k-points): 11 s on 4 vCPUs (AMD EPYC).", "Together these used 5.4 vCPU-minutes."]}}